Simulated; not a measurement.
{"formula": "CaRhAl", "space_group": "Pbcm", "property": "optical response and colour of a metal", "method": {"name": "r²SCAN", "program": "dft", "known_error": "In our tests on 21 metals, its reflectance near 633 nm missed the measured one by 4 percentage points in the median, but by 19 to 28 in copper, TiN and AuAl₂, and in an earlier test by 38 in VN."}, "notes": ["The spectrum is that of independent particles, without local fields or spin–orbit coupling. The free electrons' damping isn't calculated, but taken as 0.1 eV. The transitions between bands are smeared by 0.1 eV, and their lifetimes, which would smooth peaks and dips, are left out.", "A reflectance is a flat surface's at normal incidence, and the colour is that of its mirror reflection in daylight. They and ε are means over polarisations. The film is free-standing and has that mean ε, and the sunlight is AM1.5G. The sphere is far smaller than the wavelength, and a value for a range is a mean over photon energy.", "The lowest plasmon is taken as the first energy at which ε₁ rises through zero with an ε₂ under 2, or under 5 if that zero is sharp. The strongest peak of energy loss can lie far higher. Over 8 eV ε₁ often grazes zero, so the plasmon can be many eV wide, and another zero could have counted. Its energy hasn't been tested against measurement."], "structure": {"cell": {"a": 5.744, "b": 7.456, "c": 5.661}, "sites": [["Ca", "4d", 0.134, 0.1002, 0.25], ["Rh", "4d", 0.3775, 0.4808, 0.25], ["Al", "4c", 0.6004, 0.25, 0]], "relaxed_in": "r²SCAN", "starting_structure": "a calculated one, made by putting other elements into a structure from the Materials Project or the Crystallography Open Database and relaxing it with the learned potential PET-OMat"}, "values": {"unscreened_plasma_energy_of_free_electrons_eV": 3.3, "least_unscreened_plasma_energy_over_polarisations_eV": 2.12, "polarisation_of_plasmon_and_onset": "along b", "lowest_plasmon_eV": 12.08, "interband_onset_eV": null, "reflectance_percent": {"450 nm": 48, "550 nm": 53, "633 nm": 55, "650 nm": 56}, "permittivity_at_633_nm": {"ε1": -4.0, "ε2": 15}, "interband_ε2": {"0.5 eV": 54, "0.75 eV": 37, "1 eV": 32, "1.25 eV": 22, "1.5 eV": 22, "2 eV": 15, "3 eV": 9.0, "5 eV": 4.5}, "plasmonic_quality_−ε1/ε2_at_633_nm": 0.26, "colour_CIELAB": {"L*": 78, "a*": 0, "b*": 5, "C*": 5}, "sunlight_absorbed_by_an_opaque_piece_percent": 43, "daylight_through_a_10_nm_film_percent": 32, "width_of_hyperbolic_range_eV": 0.0, "absorption_of_a_small_sphere_in_water_um2_per_um3": {"400 to 700 nm": 21, "700 to 1350 nm": 5.6}, "mean_interband_ε2_from_800_to_2500_nm": 31}, "ground_state": {"method": "r²SCAN", "program": "dft", "energy_above_hull_meV_per_atom": 55, "magnetic_order": "none"}, "notes_on_the_results": {"notes": ["The free electrons' plasma energy is 3.30 eV (2.1 along a, 4.1 along b and 3.4 along c). The plasmon is given for light polarised along b, where the crystal conducts best. That polarisation's ε₁ first rises through zero at 6.95 eV, but with an ε₂ of 2.3 that is too damped to count as a plasmon. With such a loss a zero counts only if its width is under a fifth of its energy, and this one's width is 2.83 eV. The lowest zero that is sharp, or has little loss, is the plasmon at 12.08 eV. By axis, the lowest plasmons are: none under 8 eV (a zero at 0.52 eV is too damped) along a, none under 8 eV (a zero at 6.95 eV is too damped) along b and 7.62 eV (a zero at 2.79 eV is too damped) along c.", "For light polarised along b, the ε₂ of the transitions between bands is already over 1 at 0.3 eV, the lowest energy that is looked at, so no onset is given. A clear window, in which it stays under 1 just above the plasmon, is looked for only where the plasmon lies under 5 eV.", "At 633 nm, by axis, ε is 0.60 + 18i along a, −9.5 + 17i along b and −2.9 + 12i along c. Depending on the polarisation, it reflects 51% along a, 64% along b and 51% along c, a contrast of 13 points.", "The absorption of a small sphere of it in water has no strong, clear peak between 0.5 and 5 eV, but rises to 90 μm² per μm³ by 5 eV. The sphere's plasmon needs ε₁ near −3.5 and a small ε₂.", "From 2.42 eV to 4.06 eV, ε₁ is negative for one polarisation and positive for another, and that is the widest of several such stretches. But to count as hyperbolic it has to be larger in size than ε₂ in both, and no such range is 0.05 eV wide. Within that stretch it comes nearest at 2.56 eV, where ε is 1.2 + 11i along a, −8.8 + 11i along b and −0.86 + 9.3i along c."]}, "run_times": {"this_property": ["r²SCAN single point with independent-particle optics (12 atoms, 240 k-points, 60-point k-mesh for the optics, 172 bands, k·p interpolation between the k-points): 1.9 min on 4 vCPUs (AMD EPYC)."]}}